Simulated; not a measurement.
{"material": "amorphous SiO₂/largely crystalline HfO₂ with an oxide layer of 75% Pa and 25% In", "family": "dipole layers between amorphous silica and largely crystalline hafnia", "design": {"dopant": "In", "codopant": "Pa", "share": 75}, "added_cations_1e14_per_cm2": {"In": 1.81, "Pa": 5.44}, "method": "Learned potentials made this structure. NEP89 quenched the two films, and PET-MAD relaxed them, and then, with every mass set to 25 u, melted the middle of the stack at 5000 K, held it at 3200 K for 4.5 ps, cooled it to 1400 K in 9 ps and then to 100 K, and relaxed it. r²SCAN at 500 eV (PAW, Γ point, dipole correction) then relaxed it for up to 12 steps, towards 0.12 eV/Å. Atoms tagged 0 stayed where the potentials put them, and those tagged 2 moved as one body. The undoped stacks' and crystalline oxides' values were calculated beforehand in the DFT code, with the same PAW files. A threshold shift is the vacuum step of a blank, which is the same stack with a layer of HfO₂, less this stack's.", "check_against_measurements": "This method missed its check: for six elements, differences between mean shifts were 0.32 V off, where 0.25 was allowed and predicting no change gives 0.44. That supports a large change's direction, and not its size. The other quantities are unchecked. No measured shift was compared for In. No measured shift was compared for Pa.", "limits": "There is no silicon channel, gate metal or fixed charge, and the layer was put at the interface by hand. The potentials have no explicit long-range electrostatics. PET-MAD's energies favour large dipoles more than r²SCAN's do, so it probably exaggerates differences between layers. The slab's free faces can set its gap. The melt's height is fixed by an assumed volume for each oxide, which the added thickness mostly repeats.", "note": "This is one small glass. Its step scatters from glass to glass by 0.6 to 1.2 V, depending on the layer, so only the mean of many is a prediction. A state's shares are as the DFT code divides it among the atoms, and another division would give other shares.", "zero_of_the_shifts": "The blank only adds HfO₂ to HfO₂, which should shift nothing, yet its vacuum step lies 0.26 ± 0.05 V from that of the stack with no layer, for an unknown cause. So the zero of these shifts is unsure by about that much, and those from the blank were mostly more negative than the measured ones. This layer's mean shift is negative from the blank and positive from the stack with no layer, so the calculation doesn't show which way it moves a threshold.", "threshold_shift_of_all_cells_V": {"mean": -0.176, "standard_error": 0.06, "cells": 127, "mean_from_the_stack_with_no_layer": 0.085}, "r2SCAN": {"vacuum_step_hafnia_less_silica_eV": -1.856, "slab_gap_eV": 2.522, "highest_filled_state_shares": {"Si": 0.03, "O": 0.95, "Hf": 0.0, "Pa": 0.0, "In": 0.02}, "lowest_empty_state_shares": {"Si": 0.0, "O": 0.13, "Hf": 0.01, "Pa": 0.86, "In": 0.0}, "threshold_shift_V": 0.328, "largest_force_left_eV_per_angstrom": 0.113, "dopants": {"In": {"effective_coordination_number": 4.44, "oxygen_bond_angstrom": 2.104, "share_of_its_oxygens_on_Si": 0.7, "share_of_its_oxygens_on_Hf": 0.1}, "Pa": {"effective_coordination_number": 5.15, "oxygen_bond_angstrom": 2.17, "share_of_its_oxygens_on_Si": 0.24, "share_of_its_oxygens_on_Hf": 0.52}}, "Si_O_Si_bridges": 43, "oxygens_on_one_Si": 10, "O_O_bonds": 0}, "structure_from_the_learned_potentials": {"cell_angstrom": [10.5, 10.5, 30.0], "elements": "Si O O O O O O O O O Si O Si O O Si Si Si O O O O Si O O O O O Si O O Si O O O Si Si O O O O O O O O Si O Si O O Si Si Si O Si Si Si Si O O Si O O Si O O O Si O O Si O O O Hf Hf Hf O O Hf Hf O O O O Hf O O O Hf O O Hf O O O Hf O O Hf Hf Hf O Hf O O O O Hf O Hf O O O Hf Hf O O O O Hf O Hf O Hf O O O O Hf O O O O O O O Hf O O O O Hf Hf O Pa Pa O O O O O O O O O In O O O O O In O Pa O Pa Pa O Pa", "tags": "10111111100010110000100100100100111111000100100010111111100011001100011121121111111122221112121212122121122122222111212221212212122211211121122211111111111111111111111111", "positions_angstrom": [[8.526, 5.782, 11.396], [1.604, 3.578, 8.807], [8.869, 1.868, 9.591], [8.901, 4.205, 11.017], [8.881, 3.54, 15.475], [8.068, 9.872, 10.206], [6.375, 0.406, 12.248], [5.67, 4.706, 10.554], [5.534, 9.19, 10.63], [5.848, 6.997, 9.17], [1.526, 3.075, 7.274], [8.261, 9.441, 5.543], [8.516, 2.637, 10.982], [1.726, 1.472, 7.209], [0.719, 5.42, 10.245], [0.664, 6.757, 11.166], [8.939, 3.014, 6.189], [4.393, 4.19, 7.216], [9.164, 0.213, 7.666], [5.529, 4.785, 6.158], [1.128, 0.472, 12.684], [5.599, 0.946, 6.372], [9.341, 0.075, 6.048], [9.787, 6.644, 11.978], [7.541, 5.536, 7.727], [2.897, 3.779, 6.61], [5.414, 6.234, 16.7], [0.413, 10.182, 5.786], [8.28, 0.438, 8.986], [1.835, 6.668, 12.304], [4.138, 5.215, 8.449], [7.196, 8.347, 6.175], [3.894, 6.588, 10.806], [7.55, 8.764, 12.544], [0.472, 0.188, 10.223], [0.341, 1.222, 11.494], [1.404, 9.456, 9.68], [4.601, 1.16, 10.528], [1.435, 9.415, 8.026], [3.192, 10.084, 6.138], [8.231, 4.339, 5.486], [9.338, 1.647, 12.019], [5.116, 2.912, 7.912], [6.744, 0.899, 8.701], [8.262, 6.61, 9.994], [7.1, 5.345, 6.168], [7.702, 2.66, 7.213], [7.386, 6.855, 8.671], [2.891, 9.646, 10.304], [7.171, 6.848, 5.487], [1.478, 3.986, 10.341], [4.894, 5.83, 9.754], [1.419, 0.529, 14.28], [7.464, 5.787, 12.582], [4.39, 10.135, 9.962], [7.545, 9.183, 14.125], [6.913, 9.648, 11.36], [1.708, 10.411, 6.77], [7.702, 8.119, 7.705], [9.097, 1.572, 5.397], [5.621, 1.706, 11.668], [2.762, 4.317, 11.267], [4.488, 10.1, 8.367], [6.295, 1.896, 7.51], [0.792, 8.068, 10.231], [8.986, 7.623, 18.812], [5.653, 8.899, 6.193], [4.717, 10.113, 6.758], [10.487, 3.394, 6.7], [0.911, 2.671, 11.082], [3.137, 5.746, 11.981], [3.983, 5.338, 13.298], [4.733, 5.996, 24.602], [1.15, 5.997, 20.971], [0.212, 4.312, 16.037], [6.172, 9.499, 23.076], [10.443, 2.494, 19.129], [9.199, 4.265, 18.836], [6.293, 7.907, 19.0], [7.874, 0.79, 20.461], [2.38, 7.694, 20.487], [0.011, 9.021, 16.982], [3.957, 0.932, 19.129], [6.494, 5.974, 21.0], [2.291, 5.998, 24.551], [0.921, 2.498, 23.07], [9.984, 9.498, 24.602], [5.057, 0.749, 22.784], [6.465, 2.522, 20.872], [5.345, 2.535, 18.973], [7.803, 9.704, 17.082], [10.306, 7.748, 22.788], [5.22, 9.712, 19.216], [5.058, 7.747, 22.789], [0.18, 5.948, 17.16], [10.307, 4.249, 22.786], [10.285, 9.446, 19.065], [2.291, 2.498, 24.544], [4.852, 9.138, 17.303], [8.837, 4.246, 24.179], [6.174, 2.498, 23.081], [7.758, 4.302, 20.461], [9.984, 5.997, 24.602], [7.67, 7.66, 20.485], [9.028, 2.498, 20.647], [5.057, 4.247, 22.788], [2.333, 0.746, 22.589], [0.012, 2.515, 17.084], [0.922, 5.999, 23.076], [2.291, 9.502, 24.549], [3.585, 4.245, 24.177], [7.542, 2.5, 24.558], [7.585, 4.243, 22.595], [1.306, 4.27, 18.864], [2.462, 4.348, 20.476], [10.293, 6.009, 19.216], [7.585, 0.753, 22.595], [3.346, 6.115, 19.54], [7.584, 7.748, 22.594], [4.732, 9.497, 24.6], [3.585, 0.746, 24.174], [2.311, 9.734, 14.745], [6.171, 5.996, 23.078], [6.398, 9.537, 20.969], [3.586, 7.746, 24.178], [7.542, 9.501, 24.549], [3.622, 9.256, 20.363], [2.335, 4.249, 22.59], [1.141, 9.476, 20.924], [8.836, 7.747, 24.178], [9.985, 2.496, 24.599], [10.306, 0.747, 22.784], [7.056, 2.186, 16.908], [8.648, 8.245, 14.89], [4.732, 2.495, 24.603], [1.376, 2.482, 20.835], [1.11, 0.63, 18.982], [2.439, 0.611, 20.417], [7.542, 5.999, 24.551], [4.029, 3.333, 20.163], [8.966, 5.988, 20.743], [2.334, 7.747, 22.594], [0.922, 9.498, 23.074], [8.837, 0.747, 24.179], [1.07, 7.756, 19.033], [7.068, 4.294, 16.578], [0.26, 7.63, 15.591], [6.078, 8.774, 14.813], [0.195, 5.882, 14.661], [8.911, 9.495, 20.554], [4.615, 1.241, 15.4], [4.484, 3.649, 17.26], [2.131, 1.967, 14.541], [2.53, 7.17, 16.33], [6.474, 0.778, 19.01], [8.068, 6.108, 16.487], [4.243, 9.723, 15.448], [6.92, 2.625, 11.3], [9.172, 0.826, 18.696], [2.283, 4.356, 15.847], [7.816, 0.239, 14.533], [0.007, 0.479, 15.074], [5.862, 4.61, 12.599], [6.57, 4.201, 18.796], [8.813, 1.149, 16.182], [4.819, 2.595, 12.74], [6.921, 7.922, 16.88], [3.413, 5.651, 17.254], [5.897, 4.032, 14.765], [3.951, 3.028, 14.815]]}, "structure_after_r2SCAN": {"cell_angstrom": [10.5, 10.5, 30.0], "elements": "Si O O O O O O O O O Si O Si O O Si Si Si O O O O Si O O O O O Si O O Si O O O Si Si O O O O O O O O Si O Si O O Si Si Si O Si Si Si Si O O Si O O Si O O O Si O O Si O O O Hf Hf Hf O O Hf Hf O O O O Hf O O O Hf O O Hf O O O Hf O O Hf Hf Hf O Hf O O O O Hf O Hf O O O Hf Hf O O O O Hf O Hf O Hf O O O O Hf O O O O O O O Hf O O O O Hf Hf O Pa Pa O O O O O O O O O In O O O O O In O Pa O Pa Pa O Pa", "tags": "10111111100010110000100100100100111111000100100010111111100011001100011121121111111122221112121212122121122122222111212221212212122211211121122211111111111111111111111111", "positions_angstrom": [[8.567, 5.795, 11.382], [1.604, 3.578, 8.807], [8.861, 1.87, 9.597], [8.93, 4.201, 11.04], [9.109, 3.47, 15.485], [8.099, 9.855, 10.184], [6.438, 0.36, 12.257], [5.729, 4.665, 10.483], [5.573, 9.157, 10.642], [5.848, 6.997, 9.17], [1.526, 3.075, 7.274], [8.261, 9.441, 5.543], [8.553, 2.63, 10.995], [1.726, 1.472, 7.209], [0.762, 5.382, 10.274], [0.726, 6.73, 11.171], [8.939, 3.014, 6.189], [4.393, 4.19, 7.216], [9.164, 0.213, 7.666], [5.529, 4.785, 6.158], [1.176, 0.401, 12.657], [5.599, 0.946, 6.372], [9.341, 0.075, 6.048], [9.838, 6.636, 11.968], [7.541, 5.536, 7.727], [2.897, 3.779, 6.61], [5.722, 6.164, 16.625], [0.413, 10.182, 5.786], [8.28, 0.438, 8.986], [1.904, 6.635, 12.307], [4.138, 5.215, 8.449], [7.196, 8.347, 6.175], [3.963, 6.555, 10.828], [7.689, 8.752, 12.502], [0.496, 0.16, 10.211], [0.393, 1.188, 11.48], [1.438, 9.434, 9.673], [4.66, 1.117, 10.53], [1.435, 9.415, 8.026], [3.192, 10.084, 6.138], [8.231, 4.339, 5.486], [9.402, 1.642, 12.008], [5.116, 2.912, 7.912], [6.744, 0.899, 8.701], [8.29, 6.612, 9.98], [7.1, 5.345, 6.168], [7.702, 2.66, 7.213], [7.386, 6.855, 8.671], [2.923, 9.623, 10.308], [7.171, 6.848, 5.487], [1.53, 3.952, 10.347], [4.923, 5.808, 9.738], [1.559, 0.455, 14.232], [7.489, 5.82, 12.554], [4.426, 10.097, 9.961], [7.754, 9.165, 14.078], [6.967, 9.612, 11.347], [1.708, 10.411, 6.77], [7.702, 8.119, 7.705], [9.097, 1.572, 5.397], [5.666, 1.648, 11.677], [2.827, 4.294, 11.245], [4.488, 10.1, 8.367], [6.295, 1.896, 7.51], [0.857, 8.034, 10.233], [9.363, 7.604, 18.716], [5.653, 8.899, 6.193], [4.717, 10.113, 6.758], [10.487, 3.394, 6.7], [0.998, 2.629, 11.098], [3.204, 5.703, 11.985], [4.069, 5.267, 13.279], [5.141, 5.963, 24.492], [1.554, 5.966, 20.856], [0.464, 4.275, 16.006], [6.579, 9.466, 22.966], [10.851, 2.465, 19.019], [9.672, 4.236, 18.8], [6.703, 7.903, 18.883], [8.27, 0.763, 20.362], [2.768, 7.675, 20.385], [0.354, 8.928, 16.884], [4.373, 0.95, 19.095], [6.89, 5.942, 20.876], [2.699, 5.965, 24.441], [1.329, 2.465, 22.961], [10.391, 9.464, 24.492], [5.465, 0.716, 22.675], [6.853, 2.508, 20.736], [5.798, 2.498, 18.804], [8.112, 9.722, 17.008], [10.714, 7.715, 22.678], [5.6, 9.683, 19.128], [5.466, 7.714, 22.679], [0.534, 5.962, 17.06], [10.715, 4.216, 22.676], [10.671, 9.414, 18.952], [2.699, 2.465, 24.434], [5.169, 9.061, 17.255], [9.245, 4.213, 24.07], [6.582, 2.464, 22.971], [8.157, 4.279, 20.341], [10.391, 5.964, 24.492], [8.056, 7.634, 20.379], [9.439, 2.447, 20.549], [5.465, 4.213, 22.678], [2.74, 0.712, 22.479], [0.368, 2.485, 16.995], [1.33, 5.965, 22.966], [2.699, 9.468, 24.439], [3.993, 4.212, 24.067], [7.95, 2.467, 24.448], [7.993, 4.21, 22.485], [1.762, 4.276, 18.711], [2.872, 4.319, 20.365], [10.686, 6.007, 19.126], [7.992, 0.72, 22.486], [3.723, 6.148, 19.403], [7.992, 7.714, 22.484], [5.14, 9.464, 24.49], [3.993, 0.713, 24.064], [2.454, 9.636, 14.654], [6.579, 5.963, 22.968], [6.792, 9.49, 20.869], [3.994, 7.713, 24.068], [7.95, 9.468, 24.439], [4.003, 9.241, 20.264], [2.743, 4.216, 22.48], [1.524, 9.445, 20.818], [9.244, 7.714, 24.068], [10.393, 2.463, 24.49], [10.714, 0.714, 22.674], [7.256, 2.2, 16.869], [8.856, 8.217, 14.85], [5.14, 2.462, 24.493], [1.814, 2.462, 20.697], [1.512, 0.58, 18.861], [2.821, 0.565, 20.31], [7.95, 5.966, 24.441], [4.48, 3.483, 19.871], [9.363, 5.976, 20.65], [2.742, 7.714, 22.484], [1.33, 9.465, 22.964], [9.245, 0.714, 24.069], [1.457, 7.74, 18.932], [7.228, 4.307, 16.378], [0.594, 7.59, 15.475], [6.313, 8.734, 14.808], [0.454, 5.828, 14.599], [9.31, 9.481, 20.442], [4.712, 1.104, 15.37], [4.856, 3.639, 17.028], [2.269, 1.895, 14.478], [2.911, 7.145, 16.184], [6.878, 0.72, 18.922], [8.362, 6.059, 16.486], [4.401, 9.567, 15.432], [6.959, 2.613, 11.374], [9.554, 0.808, 18.565], [2.548, 4.304, 15.825], [8.053, 0.219, 14.486], [0.184, 0.408, 15.08], [5.938, 4.557, 12.51], [7.022, 4.172, 18.631], [9.009, 1.113, 16.172], [4.824, 2.513, 12.738], [7.294, 7.889, 16.792], [3.716, 5.62, 17.193], [6.1, 3.915, 14.605], [4.097, 2.908, 14.805]]}, "run_times": ["melt and quench of 2 cells with the learned potential PET-MAD, 64 runs (170 atoms): 4,447 to 6,312 s each on 4 vCPUs (AMD EPYC).", "r²SCAN relaxation, 128 runs (170 atoms): 335 to 3,341 s each on 16 vCPUs (AMD EPYC, Intel Xeon).", "HSE06 single point, 4 runs (170 atoms): 583 to 734 s each on 16 vCPUs (AMD EPYC)."]}